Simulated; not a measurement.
{"formula": "ScRhGa", "space_group": "Pnma", "property": "orbital make-up of the electronic states", "method": {"name": "r²SCAN, with Löwdin's projections of the states", "program": "our DFT code", "known_error": "In our tests on 61 crystals, our DFT code and VASP agreed within 0.05 eV on a centre and 1 point on a share nine times in ten, but another choice of orbitals often changes a share by 10 to 60% of itself, and typically moves a centre by 0.1 eV, or by 0.3 for an early metal's d and 0.7 for a metal's p."}, "notes": ["Our DFT code projects the states on free atoms' orbitals, made orthogonal by Löwdin's method, and our own script averages over energy, so counts and shares are approximate.", "A shell's centre is the mean energy of the middle 80% of its filled states, over all its element's atoms, and its marks are the means around their 10% and 90% points. Its count includes its share of the bonds, so a formally empty shell has one too.", "Energies are from the Fermi level, and states are counted down to −12 eV, or −17 for Sc 3d, Ga 4s and Ga 4p. A shell may have gaps between its marks, so its centre is a mean and needn't be a level. Weight in a distant band can pull a mark far out, and the centre too.", "Densities of states are of both spins, and are converged to about 5%, except beside narrow peaks and in dips. Those at the Fermi level are averaged over about 0.1 eV, so beside a steep edge they take in its tail.", "The rest of the states lies in shells that aren't named, such as most elements' outer s, or in no orbital, as between the atoms. Most metals' empty p shells aren't projected on, so their neighbours' counts and shares take in part of that weight.", "The d shell of Sc is wide enough to take in part of the neighbours' states, so its weight in the filled states and at the Fermi level can be too high."], "structure": {"cell": {"a": 6.642, "b": 4.336, "c": 7.056}, "sites": [["Sc", "4c", 0.0086, 0.25, 0.1957], ["Rh", "4c", 0.3365, 0.25, 0.9421], ["Ga", "4c", 0.21, 0.25, 0.6087]], "relaxed_in": "r²SCAN", "starting_structure": "a calculated one from the Alexandria database"}, "values": {"filled_shells": {"Sc 3d": {"electrons_per_atom": 1.7, "centre_eV": -1.95, "lower_mark_eV": -5.4, "upper_mark_eV": -0.2}, "Rh 4d": {"electrons_per_atom": 8.4, "centre_eV": -2.62, "lower_mark_eV": -4.2, "upper_mark_eV": -1.3}, "Ga 4s": {"electrons_per_atom": 1.2, "centre_eV": -6.9, "lower_mark_eV": -8.1, "upper_mark_eV": -2.7}, "Ga 4p": {"electrons_per_atom": 2.4, "centre_eV": -2.76, "lower_mark_eV": -4.8, "upper_mark_eV": -0.3}}, "states_at_the_fermi_level_per_eV_per_atom": 0.65, "mean_states_per_eV_per_atom_in_ranges_from_the_fermi_level": {"−1.5 to 0 eV": 0.61, "−0.3 to 0 eV": 0.76, "0 to 0.3 eV": 0.49, "0 to 1.5 eV": 0.62}, "shares_at_the_fermi_level_percent": {"Sc 3d": 42, "Ga 4p": 32, "Rh 4d": 19, "Ga 4s": 1, "the rest": 6}, "states_at_the_fermi_level_per_eV_per_atom_of_its_element": {"Sc 3d": 0.82, "Rh 4d": 0.36, "Ga 4s": 0.026, "Ga 4p": 0.62}}, "ground_state": {"method": "r²SCAN", "program": "our DFT code", "energy_above_hull_meV_per_atom": 27, "magnetic_order": "none"}, "notes_on_the_results": {"notes": ["Within 1.5 eV of the Fermi level the density of states, per eV and atom and averaged over about 0.1 eV, is highest (1.02) at the upper end of that range. Within 1.5 eV of the Fermi level it is lowest (0.37) at +0.35 eV.", "The remaining notes are on the crystal's structure and ground state.", "Another structure of this formula, one built by analogy with a form of YRhGa, in space group Pnma too but with its atoms arranged differently, lies 8 meV per atom below the crystal."]}, "run_times": {"this_property": ["Our DFT code, r²SCAN single point with density of states (12 atoms, 240 k-points, 1,500-point k-mesh for the density of states): 43 s on 16 vCPUs (Intel Xeon)."]}}